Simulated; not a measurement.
{"formula": "Zn2PdO4", "space_group": "P4_122", "property": "lattice thermal conductivity", "of": {"temperature_K": 300}, "method": {"name": "the phonons' Boltzmann equation with three-phonon, four-phonon and isotope scattering, and wave-like tunnelling between branches, on forces from r²SCAN", "program": "The DFT code, phono3py 4.13 and FourPhonon 1.3, with our own scripts for the force constants", "known_error": "In our test of r²SCAN near 300 K on 44 crystals that are bonded in three dimensions, it lay typically 13% above single crystals' measured values and 50% above polycrystals', and one in ten was off by a factor of 2."}, "notes": ["The conductivity is a mean over directions, for the perfect lattice as it is at 0 K, whether or not that survives to this temperature.", "The force constants were fitted to the forces in 50 randomly displaced supercells, with Born charges found by perturbation theory with r²SCAN.", "The strongest bonds set the cubic forces' share, which says little of a loosely held atom.", "The carriers' medians are weighted by the heat that each mode carries, and that of the free path needn't be the product of the other two. These medians follow whichever modes still carry the heat, so more scattering can raise them.", "Branches are counted from the lowest at each wavevector.", "The phonons' mesh has 245 wavevectors, and a listed mode's share of the heat is that of all its equivalent wavevectors together. The modes nearest Γ also stand for the longer waves that the mesh misses, so their shares, and those of the lowest frequencies, depend on the mesh.", "Tunnelling between branches is in the conductivity, and is left out of the shares of the heat and of the medians.", "The crystal is taken as perfectly ordered, and any mixing of its elements on one kind of site, as in a solid solution, would usually lower the conductivity, and greatly if their masses differ widely.", "An element's sites are numbered in the order in which the structure lists them.", "Wavevectors q are in the reciprocal axes of the conventional cell.", "The remaining notes are on the crystal's structure and ground state.", "The gap of an oxide of Zn, Cd, In or tetravalent Sn in r²SCAN is often half the real one."], "structure": {"cell": {"a": 6.024, "c": 8.437}, "sites": [["Zn", "4a", 0, 0.2352, 0], ["Zn", "4c", 0.2516, 0.2516, 0.375], ["Pd", "4b", 0.5, 0.2481, 0], ["O", "8d", 0.0186, 0.2616, 0.7541], ["O", "8d", 0.2563, 0.4802, 0.9874]], "relaxed_in": "r²SCAN", "starting_structure": "a calculated one from the Alexandria database"}, "values": {"conductivity_W_per_m_K": 19, "conductivity_by_axis_W_per_m_K": {"a": 18, "b": 18, "c": 20}, "isotopically_pure_conductivity_W_per_m_K": 19, "conductivity_in_100_nm_grains_W_per_m_K": 6.3, "conductivity_by_axis_within_one_100_nm_grain_W_per_m_K": {"a": 6.1, "b": 6.1, "c": 6.9}, "frequency_below_which_heat_is_carried_in_100_nm_grains_cm-1": {"50%": 73, "90%": 143}, "percent_of_heat_by_the_lowest_three_branches_in_100_nm_grains": 72, "lattice_thermal_diffusivity_mm2_per_s": 6.3, "isochoric_heat_capacity_MJ_per_m3_K": 2.92, "heat_carriers": {"median_free_path_nm": 260, "median_speed_km_per_s": 3.1, "median_lifetime_ps": 63, "percent_of_heat_capacity_that_carries_half_the_heat": 0.38}, "frequency_below_which_heat_is_carried_cm-1": {"50%": 51, "90%": 94}, "percent_of_heat_by_frequency_cm-1": {"0 to 40": 35, "40 to 60": 29, "60 to 80": 20, "80 to 100": 9, "100 to 120": 3, "over 120": 5}, "percent_of_heat_by_branch": {"1": 26, "2": 38, "3": 24, "4": 4, "5": 2, "6": 0, "7 to 84": 5}, "modes_that_carry_the_most_heat": [{"branch": 2, "at": "q = (1/7, 0, 0)", "equivalent_wavevectors": 4, "frequency_cm-1": 26, "speed_km_per_s": 3.3, "lifetime_ps": 320, "percent_of_heat": 7.6}, {"branch": 3, "at": "q = (1/7, 0, 0)", "equivalent_wavevectors": 4, "frequency_cm-1": 50, "speed_km_per_s": 6.2, "lifetime_ps": 79, "percent_of_heat": 6.8}, {"branch": 3, "at": "q = (1/7, 0, 1/5)", "equivalent_wavevectors": 8, "frequency_cm-1": 71, "speed_km_per_s": 6.0, "lifetime_ps": 44, "percent_of_heat": 6.1}, {"branch": 2, "at": "q = (0, 0, 1/5)", "equivalent_wavevectors": 2, "frequency_cm-1": 26, "speed_km_per_s": 3.3, "lifetime_ps": 380, "percent_of_heat": 4.5}, {"branch": 2, "at": "q = (1/7, 0, 1/5)", "equivalent_wavevectors": 8, "frequency_cm-1": 33, "speed_km_per_s": 3.0, "lifetime_ps": 130, "percent_of_heat": 4.4}, {"branch": 1, "at": "q = (0, 0, 1/5)", "equivalent_wavevectors": 2, "frequency_cm-1": 25, "speed_km_per_s": 3.2, "lifetime_ps": 320, "percent_of_heat": 3.7}, {"branch": 1, "at": "q = (1/7, 0, 0)", "equivalent_wavevectors": 4, "frequency_cm-1": 22, "speed_km_per_s": 2.8, "lifetime_ps": 200, "percent_of_heat": 3.5}, {"branch": 2, "at": "q = (1/7, 1/7, 1/5)", "equivalent_wavevectors": 8, "frequency_cm-1": 45, "speed_km_per_s": 3.2, "lifetime_ps": 94, "percent_of_heat": 3.3}], "heat_capacity_weighted_anharmonic_linewidth_percent_of_frequency": 1.4, "cubic_forces_at_classical_thermal_displacements_percent_of_harmonic": 15, "four_phonon_percent_of_heat_carrying_phonons_scattering": 6, "tunnelling_percent_of_conductivity": 2}, "ground_state": {"method": "r²SCAN", "program": "dft", "energy_above_hull_meV_per_atom": 0, "magnetic_order": "none"}, "notes_on_the_results": {"notes": ["The conductivity would be 6% higher without four-phonon scattering, and unchanged in the relaxation-time approximation.", "Our own correction for the longest sound waves, which phono3py's mesh samples poorly, gives 21% of the conductivity.", "The grains' walls are taken to scatter every phonon. The conductivity in grains includes 0.40 W/(m K) of tunnelling, which was calculated again with the walls' scattering added to the modes' widths. The values by axis within one grain include tunnelling.", "By the fitted force constants, the lowest optical mode at Γ is 104 cm⁻¹, moving the atoms mostly perpendicular to c, with 78% of its kinetic energy on Zn (39% on Zn1 and 38% on Zn2), 12% on Pd and 10% on O; and the lowest mode of the waves that double the cell, at Z, is 63 cm⁻¹, moving the atoms mostly perpendicular to c, with 48% of its kinetic energy on Zn (26% on Zn2 and 23% on Zn1), 32% on Pd and 19% on O (10% on O2). A mode can be low because its atoms are heavy, so these shares needn't show which atom is held most loosely.", "A separate calculation of its harmonic spectrum, by frozen waves, found no imaginary mode at its own wavevectors."]}, "run_times": {"this_property": ["Drawing of randomly displaced supercells: 3 s on 4 vCPUs (AMD EPYC).", "r²SCAN single point, 54 runs: from 13 s (112 atoms, 4 k-points) to 2.1 min (140 atoms, 12 k-points) on 16 vCPUs, summing to 34 min.", "r²SCAN DFPT permittivity and Born charges with their ground state (28 atoms, 64 k-points, further k-points of its own for the field's response): 52 s on 16 vCPUs (Intel Xeon).", "phono3py and FourPhonon, phonon Boltzmann transport with three-phonon scattering and randomly sampled four-phonon processes, after a fit of force constants to given forces (28 atoms, 245 three-phonon q-points): 6.6 min on 16 vCPUs (AMD EPYC).", "Together these used 11 vCPU-hours."]}}